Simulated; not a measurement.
{"formula": "Ti4Pd4Au", "space_group": "I4/mmm", "property": "electric field gradients and quadrupole couplings", "method": {"name": "r²SCAN", "program": "our DFT code", "known_error": "These runs use our DFT code's usual PAW data, as the ground state did."}, "notes": ["The gradients are for atoms at rest. Vzz is the tensor's principal value of largest size. A coupling is the size of eQVzz/h, for the isotope's tabulated quadrupole moment Q (Stone, IAEA, INDC(NDS)-0833, 2021).", "Spin–orbit coupling is left out, which can move the gradients at and beside Au. In our tests it moved some heavy elements' by next to nothing, and Bi's in Bi₂Se₃ by over half.", "The gradients are those of the magnetic state, whose order, uneven filling of the orbitals or slight distortion can give a site a gradient or an asymmetry that the structure's symmetry forbids. Where it makes a site's atoms differ, the largest is given. An NQR line leaves out the hyperfine field of that order, which would split it."], "caution": "Some of these results are doubtful; see the notes after them.", "structure": {"cell": {"a": 8.435, "c": 3.959}, "sites": [["Ti", "8i", 0.3289, 0, 0], ["Pd", "8h", 0.3305, 0.3305, 0], ["Au", "2a", 0, 0, 0]], "relaxed_in": "r²SCAN", "starting_structure": "a calculated one from the Alexandria database"}, "values": {"sites": {"Ti": {"Vzz_1e21_V_per_m2": -0.7, "asymmetry": 0.36, "isotope": "49Ti", "quadrupole_coupling_size_MHz": 4.18, "highest_NQR_line_MHz": 0.885}, "Pd": {"Vzz_1e21_V_per_m2": -3.19, "asymmetry": 0.36, "isotope": "105Pd", "quadrupole_coupling_size_MHz": 50.9, "highest_NQR_line_MHz": 14.9}, "Au": {"Vzz_1e21_V_per_m2": -12.7, "asymmetry": 0.0, "Vzz_axis": "along c", "isotope": "197Au", "quadrupole_coupling_size_MHz": 168, "highest_NQR_line_MHz": 84.2}}}, "ground_state": {"method": "r²SCAN", "program": "our DFT code", "energy_above_hull_meV_per_atom": 92, "magnetic_order": "ferromagnetic", "kind_of_order_is_decided_in_this_method": false}, "notes_on_the_results": {"notes": ["By Löwdin's projections in our DFT code, Au's d orbitals hold 9.62 electrons, and dxy + dx²−y² − (dxz + dyz)/2 − dz² is −0.02, with z along the axis of Vzz. These counts move charge from anions to cations, so they compare only between sites with like neighbours, and to about 0.03 electron. A positive imbalance makes Vzz more positive, but uneven p orbitals, which aren't counted, often outweigh it.", "The gradient at Pd is what is left of large parts that cancel. In our repeats of gradients over 0.3 × 10²¹ V/m² that passed our other checks, our DFT code's and VASP's sizes differed by over a quarter at 3 of 36 sites of Pd.", "The gradient at Au is less sure than the known error says. Those of linear gold(I) were 11 to 38% too small, and those of square-planar gold(III) up to 1.9 mm/s off, most of all where the measured one is near zero.", "At Ti and Pd, a coarser mesh of k-points may change the gradient by up to a quarter, or by 0.04 × 10²¹ V/m² where it is small.", "The remaining notes are on the crystal's structure and ground state.", "The magnetic order is undecided, since the lowest states are too close to rank with confidence. DFT often gives a metal weak moments that the real one lacks, so this one's may not be real."]}, "run_times": {"this_property": ["Our DFT code, r²SCAN single point with electric field gradients (9 atoms, 3,000 k-points, spin-polarised): 61 s on 16 vCPUs (Intel Xeon).", "Our DFT code, r²SCAN single point with electric field gradients on a coarser k-mesh as a check (9 atoms, 1,440 k-points, spin-polarised): 3.8 min on 4 vCPUs (Intel Xeon).", "Our DFT code, r²SCAN single point (9 atoms, 648 k-points, spin-polarised): 2.4 min on 4 vCPUs (Intel Xeon).", "Together these used 41 vCPU-minutes."]}}